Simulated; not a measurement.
{"formula": "TiCoRuSi", "space_group": "F-43m", "property": "relaxed structure and formation energy", "method": {"name": "r²SCAN", "program": "dft", "known_error": "On magnetic metals in our tests, it missed measured formation enthalpies by 0.08 eV per atom and volumes by 2% on average. Its competing phases and elements may have used any of our builds. Put on one zero, their energies agreed within 0.13 meV per atom in nine of ten, but about one magnetic run in fifty ended in another state."}, "notes": ["A learned potential took the relaxation's first steps, and DFT finished it. No distortion of lower symmetry was looked for, except any that an order of spins or orbitals brings, so the crystal may be unstable against one.", "The hull is built from a list of measured and predicted phases of these elements, in the same method. Most of those were relaxed by a learned potential and then loosely by DFT, which in a few left the potential's cell as it was.", "In our tests the cohesive energies of 22 transition metals missed by 0.4 eV per atom on average, and a compound carries its elements' errors in proportion.", "The states at the Fermi level are averaged over about 0.1 eV.", "Our list of phases has no other structure of this formula, so none was compared.", "r²SCAN puts the magnetic metals Cr, Fe and Co too low in energy beside many of their compounds, so one that has been made can seem unstable, most of all where that element is among its competing phases. In our tests, the formation energies of CoSb, Co₂P, Zr₂Co, HfCo₂, FeGe, FeSi and Cr₃Si lay about 0.1 to 0.2 eV per atom above measured ones, but those of Pt's alloys with Cr or Fe (CrPt₃, FePt, FePt₃ and Fe₃Pt) lay about as far below.", "r²SCAN can give a metal moments that are too large, or that the real one lacks, and can choose the wrong order."], "structure": {"cell": {"a": 5.862}, "sites": [["Ti", "4a", 0, 0, 0], ["Co", "4c", 0.25, 0.25, 0.25], ["Ru", "4d", 0.75, 0.75, 0.75], ["Si", "4b", 0.5, 0.5, 0.5]], "relaxed_in": "r²SCAN", "before_relaxation": {"source": "a calculated one from the Open Quantum Materials Database", "space_group": "F-43m", "cell": {"a": 5.879}, "sites": [["Ti", "4a", 0, 0, 0], ["Co", "4c", 0.25, 0.25, 0.25], ["Ru", "4d", 0.75, 0.75, 0.75], ["Si", "4b", 0.5, 0.5, 0.5]]}}, "values": {"formation_energy_eV_per_atom": -0.737, "energy_above_hull_meV_per_atom": 90, "cohesive_energy_eV_per_atom": 5.83, "band_gap_eV": 0.0, "states_at_fermi_level_per_eV_per_atom": 0.32, "unenhanced_sommerfeld_coefficient_mJ_per_K2_per_mol_of_atoms": 0.76, "density_g_per_cm3": 7.78, "volume_Å3_per_atom": 12.59, "magnetic_order": "antiferromagnetic", "kind_of_order_is_decided_in_this_method": true, "net_moment_μB_per_formula_unit": 0.0, "dimensions_of_bonding": 3, "is_polar": false, "nearest_neighbours_Å": {"Co–Si": 2.54, "Ti–Co": 2.54, "Ti–Ru": 2.54}, "neighbours": {"Ti": "4 Co at 2.54 Å, 4 Ru at 2.54 Å and 6 Si at 2.93 Å", "Co": "4 Si at 2.54 Å, 4 Ti at 2.54 Å and 6 Ru at 2.93 Å", "Ru": "4 Ti at 2.54 Å, 4 Si at 2.54 Å and 6 Co at 2.93 Å", "Si": "4 Co at 2.54 Å, 4 Ru at 2.54 Å and 6 Ti at 2.93 Å"}, "lowest_mixture_of_other_formulas": [{"formula": "Co2TiSi", "space_group": "Fm-3m", "share_of_atoms": 0.5, "formation_energy_eV_per_atom": -0.685, "structure_is_from": "the Materials Project"}, {"formula": "Ru2TiSi", "space_group": "Fm-3m", "share_of_atoms": 0.5, "formation_energy_eV_per_atom": -0.968, "structure_is_from": "the Materials Project"}], "energy_above_that_mixture_meV_per_atom": 90}, "notes_on_the_results": {"notes": ["The formation energy is relative to ω-Ti (lower in r²SCAN than its usual form), ferromagnetic fcc Co (lower in r²SCAN than its usual form), hcp Ru and diamond Si."]}, "run_times": {"relaxation_and_ground_state": ["The learned potential PET-OMat, first guess at the structure, which DFT may not use (4 atoms): 9 s on 4 vCPUs (Intel Xeon).", "r²SCAN single point, 8 runs: from 4 s (4 atoms, 9×9×9 k-mesh, light settings) to 29 s (8 atoms, 864 k-points, spin-polarised) on 4 vCPUs, summing to 2.0 min.", "r²SCAN single point (16 atoms, 432 k-points, spin-polarised): 28 s on 16 vCPUs (AMD EPYC).", "r²SCAN relaxation (4 atoms, 9×9×9 k-mesh, spin-polarised, 4 steps): 10 s on 4 vCPUs (AMD EPYC).", "r²SCAN relaxation, 2 runs (spin-polarised): 10 s (4 atoms, 16×16×16 k-mesh, 4 steps) and 25 s (16 atoms, 200 k-points, 6 steps) on 16 vCPUs (AMD EPYC).", "r²SCAN single point with band energies (8 atoms, 864 k-points, bands at 207 k-points, spin-polarised): 15 s on 16 vCPUs (AMD EPYC).", "Together these used 30 vCPU-minutes."]}}